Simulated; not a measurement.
{"formula": "C12H17NO7", "space_group": "C2", "property": "Bader charges", "method": {"name": "r²SCAN+rVV10, with Bader's analysis of the density", "program": "our DFT code", "known_error": "In our tests on over 100 crystals, our DFT code's and VASP's mean charges of an element differed by 0.01 e in the median, and by about 0.3 e at most, in perchlorates, where our DFT code's match a calculation with all the electrons."}, "notes": ["Sites are numbered by element in the order of the structure's list, and are given only where an element's atoms differ by 0.05 e or more.", "A Bader charge is not an oxidation state: in a salt it's usually smaller, and in an alloy it also counts how the atoms share the space.", "Our own script averages the atoms' charges, and gives any maximum of the density on a bond between two like atoms of a non-metal or metalloid to those atoms.", "The remaining notes are on the crystal's structure and ground state.", "In a crystal of molecules, the gap in r²SCAN+rVV10 was typically 35 to 45% narrower than by G₀W₀ in our tests."], "values": {"mean_charges_e": {"C": 0.67, "H": 0.08, "O": -1.16, "N": -1.29}, "charges_of_unlike_sites_e": {"C1": 0.52, "C2": 0.47, "C3": 0.44, "C4": 0.39, "C5": 0.53, "C6": 2.14, "C7": 1.02, "C8": 0.98, "C9": -0.03, "C10": -0.02, "C11": -0.04, "C12": 1.62, "H1": 0.01, "H2": 0.06, "H3": 0.09, "H4": 0.52, "H5": 0.03, "H6": 0.08, "H7": 0.07, "H8": 0.0, "H9": 0.1, "H10": 0.1, "H11": 0.03, "H12": 0.04, "H13": 0.03, "H14": 0.05, "H15": 0.07, "H16": 0.06, "H17": 0.05, "O1": -1.11, "O2": -1.13, "O3": -1.11, "O4": -1.28, "O5": -1.11, "O6": -1.14, "O7": -1.24}, "mean_basin_volumes_Å3": {"C": 6.7, "H": 6.1, "O": 15.0, "N": 14.5}}, "structure": {"cell": {"a": 17.56, "b": 7.64, "c": 11.401, "beta": 120.61}, "sites": [["C", "4c", 0.0193, -0.0011, 0.3418], ["C", "4c", 0.0341, 0.1936, 0.3689], ["C", "4c", 0.0393, 0.4838, 0.7092], ["C", "4c", 0.0494, 0.5495, 0.3112], ["C", "4c", 0.0493, 0.2886, 0.7344], ["C", "4c", 0.0649, 0.6114, 0.9056], ["C", "4c", 0.1274, 0.4231, 0.3844], ["C", "4c", 0.1369, 0.0424, 0.751], ["C", "4c", 0.169, 0, 0.8994], ["C", "4c", 0.2051, 0.9945, 0.7132], ["C", "4c", 0.2215, 0.9814, 0.246], ["C", "4c", 0.2458, 0.4102, 0.6145], ["H", "4c", 0.0159, 0.9678, 0.2451], ["H", "4c", 0.0495, 0.2212, 0.473], ["H", "4c", 0.0516, 0.5215, 0.6281], ["H", "4c", 0.0631, 0.6245, 0.1357], ["H", "4c", 0.0589, 0.2642, 0.8362], ["H", "4c", 0.0697, 0.6713, 0.3691], ["H", "4c", 0.0733, 0.9249, 0.423], ["H", "4c", 0.1183, 0.0169, 0.9266], ["H", "4c", 0.1835, 0.8816, 0.1703], ["H", "4c", 0.179, 0.4524, 0.3612], ["H", "4c", 0.1848, 0.0436, 0.6116], ["H", "4c", 0.1906, 0.8641, 0.9198], ["H", "4c", 0.2112, 0.8525, 0.7133], ["H", "4c", 0.2252, 0.0838, 0.9645], ["H", "4c", 0.1771, 0.09, 0.2326], ["H", "4c", 0.225, 0.5279, 0.7674], ["H", "4c", 0.2314, 0.5513, 0.2129], ["O", "4c", 0.0588, 0.9483, 0.6588], ["O", "4c", 0.1062, 0.2471, 0.353], ["O", "4c", 0.1042, 0.5722, 0.8328], ["O", "4c", 0.1073, 0.6655, 0.0224], ["O", "4c", 0.1221, 0.2271, 0.7256], ["O", "4c", 0.1609, 0.4591, 0.5264], ["O", "4c", 0.2114, 0.8235, 0.42], ["N", "4c", 0.0228, 0.5803, 0.1699]], "relaxed_in": "r²SCAN+rVV10", "starting_structure": "a measured one from the Crystallography Open Database"}, "ground_state": {"method": "r²SCAN+rVV10", "program": "our DFT code", "energy_above_hull_meV_per_atom": 209, "magnetic_order": "none"}, "notes_on_the_results": {"notes": ["The basins leave out 8% of the cell, where the density is under 0.001 electrons per bohr³.", "The remaining notes are on the crystal's structure and ground state.", "Its volume ends 5% smaller than in the measured structure from which it began. The calculation leaves out thermal and zero-point expansion."]}, "run_times": {"this_property": ["Our DFT code, r²SCAN+rVV10 single point with Bader charges (74 atoms, 60 k-points): 51 s on 16 vCPUs (AMD EPYC)."]}}